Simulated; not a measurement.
{"formula": "PbMnSn2Cl8", "space_group": "P-1", "property": "refractive index and optical absorption", "method": {"name": "r²SCAN+U+rVV10 by independent particles, moved to HSE06's gap, without excitons, local fields, phonons or spin–orbit coupling", "program": "dft", "known_error": "We have no test on magnets, and in our tests on 54 other crystals with direct gaps over 1.2 eV, it missed the refractive index measured below the gap by 3% on average."}, "notes": ["In a magnet one shift for all transitions is crude, and those within an ion's own shell, which colour many such crystals, are missing. If p, d or f levels of Pb form a band edge, spin–orbit coupling mixes them, which can brighten a weak or forbidden transition, though not one that parity forbids, and can shrink the spread between polarisations.", "Spin–orbit coupling, which is left out, narrows the band gap by an estimated 0.53 eV, and may move the onsets by as much.", "The onsets share the error of HSE06's gap. In our tests on 44 magnetic insulators of 3d metals, HSE06 missed the measured gap, mostly an edge of absorption, by 0.7 eV on average, and was usually too wide.", "The remaining notes are on the crystal's structure and ground state.", "In our tests on five chlorides and bromides, the gap in r²SCAN with a U was up to 1.5 eV too narrow.", "With spin–orbit coupling a gap in r²SCAN+U+rVV10 is usually too narrow, so it needn't be nearer the real one than the gap without.", "r²SCAN+U+rVV10 can choose the wrong magnetic order, or give one to a crystal that really has none."], "caution": "The crystal's structure or ground state is in some doubt; see the notes after the results.", "values": {"refractive_index_at_long_wavelengths": 2.06, "electronic_permittivity": 4.23, "refractive_index_at_589_nm": 2.14, "refractive_index_at_589_nm_by_polarisation": {"at 19° from a": 2.11, "at 8° from b": 2.15, "at 15° from c": 2.17}, "birefringence_at_long_wavelengths": 0.058, "birefringence_at_589_nm": 0.061, "abbe_number": 17, "onset_of_direct_absorption_at_1_per_μm_eV": 3.94, "onset_above_band_gap_eV": 0.16, "onset_of_direct_absorption_at_10_per_μm_eV": 4.2, "direct_absorption_at_589_nm_per_μm": 0, "efficiency_of_an_ideal_solar_cell_0.5_μm_thick_by_direct_absorption_percent": 0.1}, "structure": {"cell": {"a": 5.966, "b": 6.658, "c": 8.444, "alpha": 88.52, "beta": 92.37, "gamma": 89.07}, "sites": [["Pb", "1a", 0, 0, 0], ["Mn", "1b", 0, 0, 0.5], ["Sn", "2i", 0.5165, 0.48, 0.2652], ["Cl", "2i", 0.2087, 0.8161, 0.2861], ["Cl", "2i", 0.2733, 0.8978, 0.7337], ["Cl", "2i", 0.2242, 0.3137, 0.4513], ["Cl", "2i", 0.2592, 0.3585, 0.0291]], "relaxed_in": "r²SCAN+U+rVV10 (U = 1.7 eV on Mn)", "starting_structure": "a calculated one from the Alexandria database"}, "ground_state": {"method": "r²SCAN+U+rVV10", "program": "dft", "energy_above_hull_meV_per_atom": 62, "magnetic_order": "antiferromagnetic"}, "notes_on_the_results": {"notes": ["Every transition is moved up by 0.55 eV, which makes the least direct gap 3.84 eV, as in HSE06. The band gap in HSE06 is 3.79 eV, and without phonons nothing is absorbed between the two.", "The transition across r²SCAN+U+rVV10's least direct gap is weak: its Kane energy 2|p|²/m is 0.31 eV, as a mean over polarisations. The first transition at that point whose mean Kane energy is 1 eV or more lies 0.30 eV higher.", "Some polarisation reaches 1 per μm at 3.86 eV, and at 4.03 eV all of them do, a spread of 0.17 eV. The first polarisation lies at 46° from b and the last at 39° from a, 77° apart.", "Up to 11 eV, the mean ε₂, smoothed by 0.1 eV, has a peak of 6.4 at 6.3 eV.", "The remaining notes are on the crystal's structure and ground state.", "The crystal's relaxation moved far from the starting structure."]}, "run_times": {"this_property": ["HSE06 single point with band energies (24 atoms, 8 k-points, bands at 7 k-points, spin-polarised): 95 s on 32 vCPUs (Intel Xeon).", "r²SCAN+U+rVV10 single point with independent-particle optics (24 atoms, 60 k-points, 242 bands, k·p interpolation between the k-points, spin-polarised): 1.7 min on 16 vCPUs (AMD EPYC).", "r²SCAN+U+rVV10 single point with independent-particle optics (24 atoms, 60 k-points, 1 k-point for the optics, 61 empty bands, spin-polarised): 3.5 min on 16 vCPUs (Intel Xeon).", "Together these used 2.2 vCPU-hours."]}}